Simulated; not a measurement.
{"formula": "HfNiGa", "space_group": "P-62m", "property": "optical response and colour of a metal", "method": {"name": "r²SCAN", "program": "dft", "known_error": "In our tests on 21 metals, its reflectance near 633 nm missed the measured one by 4 percentage points in the median, but by 19 to 28 in copper, TiN and AuAl₂, and in an earlier test by 38 in VN."}, "notes": ["The spectrum is that of independent particles, without local fields or spin–orbit coupling. The free electrons' damping isn't calculated, but taken as 0.1 eV. The transitions between bands are smeared by 0.1 eV, and their lifetimes, which would smooth peaks and dips, are left out.", "A reflectance is a flat surface's at normal incidence, and the colour is that of its mirror reflection in daylight. They and ε are means over polarisations. The film is free-standing and has that mean ε, and the sunlight is AM1.5G. The sphere is far smaller than the wavelength, and a value for a range is a mean over photon energy.", "The lowest plasmon is taken as the first energy at which ε₁ rises through zero with an ε₂ under 2, or under 5 if that zero is sharp. The strongest peak of energy loss can lie far higher. Over 8 eV ε₁ often grazes zero, so the plasmon can be many eV wide, and another zero could have counted. Its energy hasn't been tested against measurement."], "caution": "Some of these results are doubtful; see the notes after them.", "structure": {"cell": {"a": 6.822, "c": 3.386}, "sites": [["Hf", "3f", 0.4018, 0, 0], ["Ni", "1a", 0, 0, 0], ["Ni", "2d", "1/3", "2/3", 0.5], ["Ga", "3g", 0.7396, 0, 0.5]], "relaxed_in": "r²SCAN", "starting_structure": "a calculated one from the Materials Project"}, "values": {"unscreened_plasma_energy_of_free_electrons_eV": 3.05, "least_unscreened_plasma_energy_over_polarisations_eV": 0.8, "polarisation_of_plasmon_and_onset": "along c", "lowest_plasmon_eV": 17.01, "interband_onset_eV": null, "reflectance_percent": {"450 nm": 53, "550 nm": 55, "633 nm": 53, "650 nm": 52}, "permittivity_at_633_nm": {"ε1": 13, "ε2": 26}, "interband_ε2": {"0.5 eV": 4.2, "0.75 eV": 18, "1 eV": 28, "1.25 eV": 24, "1.5 eV": 27, "2 eV": 26, "3 eV": 18, "5 eV": 10}, "colour_CIELAB": {"L*": 79, "a*": -1, "b*": 1, "C*": 1}, "sunlight_absorbed_by_an_opaque_piece_percent": 45, "daylight_through_a_10_nm_film_percent": 16, "width_of_hyperbolic_range_eV": 0.46, "absorption_of_a_small_sphere_in_water_um2_per_um3": {"400 to 700 nm": 10, "700 to 1350 nm": 3.7}, "mean_interband_ε2_from_800_to_2500_nm": 22}, "ground_state": {"method": "r²SCAN", "program": "dft", "energy_above_hull_meV_per_atom": 0, "magnetic_order": "none"}, "notes_on_the_results": {"notes": ["The free electrons' plasma energy is 3.05 eV (0.8 across c and 5.2 along c). The plasmon is given for light polarised along c, where the crystal conducts best. That polarisation's ε₁ first rises through zero at 0.85 eV, but with an ε₂ of 14 that is too damped to count as a plasmon. The lowest zero that is sharp, or has little loss, is the plasmon at 17.01 eV.", "Up to 8 eV, the mean ε₂ of the transitions between bands has local peaks of 30 at 1.0 eV and 29 at 2.1 eV. For light polarised along c, the ε₂ of the transitions between bands is already over 1 at 0.3 eV, the lowest energy that is looked at, so no onset is given. A clear window, in which it stays under 1 just above the plasmon, is looked for only where the plasmon lies under 5 eV.", "At 633 nm, depending on the polarisation, it reflects 55% across c and 49% along c, a contrast of 6 points.", "The absorption of a small sphere of it in water has no strong, clear peak between 0.5 and 5 eV, but rises to 52 μm² per μm³ by 5 eV. The sphere's plasmon needs ε₁ near −3.5 and a small ε₂.", "From 0.3 eV, the lowest energy that is looked at, to 0.76 eV the crystal is hyperbolic: ε₁ is negative for one polarisation and positive for another, and in both larger in size than ε₂. The loss matters least at 0.51 eV, where ε is 44 + 4.5i across c and −72 + 24i along c. Its upper end is set by the negative ε₁, and just beyond it ε is −11 + 11i along c.", "Its free electrons move almost only along one direction. Such a metal often opens a gap by a Peierls distortion, which needs a larger cell or less symmetry than the relaxation allows."]}, "run_times": {"this_property": ["r²SCAN single point with independent-particle optics (9 atoms, 637 k-points, 72 empty bands): 78 min on 4 vCPUs (AMD EPYC)."]}}